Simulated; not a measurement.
{"material": "amorphous SiO₂/largely crystalline HfO₂ with an oxide layer of Bi, at 10.9×10¹⁴ cations/cm²", "family": "thinner and thicker dipole layers between amorphous silica and largely crystalline hafnia", "design": {"dopant": "Bi", "codopant": null, "share": 50, "cations": 12}, "added_cations_1e14_per_cm2": {"Bi": 10.88}, "method": "Learned potentials made this structure. NEP89 quenched the two films, and PET-MAD relaxed them, and then, with every mass set to 25 u, melted the middle of the stack at 5000 K, held it at 3200 K for 4.5 ps, cooled it to 1400 K in 9 ps and then to 100 K, and relaxed it. r²SCAN at 500 eV (PAW, Γ point, dipole correction) then relaxed it for up to 12 steps, towards 0.12 eV/Å. Atoms tagged 0 stayed where the potentials put them, and those tagged 2 moved as one body. The undoped stacks' and crystalline oxides' values were calculated beforehand in the DFT code, with the same PAW files. A threshold shift is the vacuum step of a blank, which is the same stack with a layer of HfO₂, less this stack's. The blank's layer has as many cations as this one. What HSE06 adds to the blank is taken from a blank with eight. No cell was tested for whether bonds still join the silica to the hafnia.", "check_against_measurements": "At this dose the method failed its check. With La, Al and Y, mean shifts from the blank were 0.37 V off, where predicting no shift gives 0.29, though the three came out in the measured order. From the stack with no layer, which wasn't the check's zero, they were 0.20 V off. The measured values were interpolated or scaled from other doses, and the other elements and quantities are unchecked at this one. No measured shift was compared for Bi.", "limits": "There is no silicon channel, gate metal or fixed charge, and the layer was put at the interface by hand. The potentials have no explicit long-range electrostatics. PET-MAD's energies favour large dipoles more than r²SCAN's do, so it probably exaggerates differences between layers. The slab's free faces can set its gap. The melt's height is fixed by an assumed volume for each oxide, which the added thickness mostly repeats.", "note": "This is one small glass. Its step scatters from glass to glass by 0.6 to 1.2 V, depending on the layer, so only the mean of many is a prediction. A state's shares are as the DFT code divides it among the atoms, and another division would give other shares.", "zero_of_the_shifts": "The blank only adds HfO₂ to HfO₂, which should shift nothing, yet its vacuum step lies 0.41 ± 0.05 V from that of the stack with no layer, for an unknown cause. So the zero of these shifts is unsure by about that much, and those from the blank were mostly more negative than the measured ones.", "threshold_shift_of_all_cells_V": {"mean": -0.987, "standard_error": 0.062, "cells": 127, "mean_from_the_stack_with_no_layer": -0.577}, "r2SCAN": {"vacuum_step_hafnia_less_silica_eV": -1.266, "slab_gap_eV": 3.168, "highest_filled_state_shares": {"Si": 0.01, "O": 0.8, "Hf": 0.03, "Bi": 0.17}, "lowest_empty_state_shares": {"Si": 0.01, "O": 0.43, "Hf": 0.04, "Bi": 0.51}, "threshold_shift_V": -0.727, "largest_force_left_eV_per_angstrom": 0.063, "dopants": {"Bi": {"effective_coordination_number": 3.99, "oxygen_bond_angstrom": 2.206, "share_of_its_oxygens_on_Si": 0.45, "share_of_its_oxygens_on_Hf": 0.42}}, "Si_O_Si_bridges": 39, "oxygens_on_one_Si": 18, "O_O_bonds": 0}, "structure_from_the_learned_potentials": {"cell_angstrom": [10.5, 10.5, 31.0], "elements": "Si Si Si O O Si O Si O O O O O Si O Si O Si O O O Si O O Si O O O O O Si Si Si O Si Si O Si O O O O Si O Si O O O O O Si Si O O O Si Si O O O Si O O Si O O O O O O O O O O Hf O Hf Hf Hf O O Hf O O O O O O Hf Hf O Hf Hf O O Hf Hf O O Hf Hf Hf O O O Hf O Hf O Hf Hf O O O O O Hf O O Hf O O O O O O O O O O Hf O O O O O Hf O O Hf O O O Hf Bi Bi O O Bi O O Bi O O Bi Bi Bi O O Bi Bi O Bi Bi O O O O O O O Bi O O", "tags": "011111111000010101011101111100100011001111100111110000000001000010010111211122221121122112212122121221212111221211121122111121211211222121222221111111111111111111111111111111", "positions_angstrom": [[6.223, 4.49, 6.373], [5.586, 4.486, 9.276], [8.029, 2.925, 10.124], [2.201, 0.974, 12.066], [5.135, 5.821, 15.343], [2.552, 5.308, 9.823], [1.21, 4.708, 9.136], [0.022, 7.446, 12.48], [2.474, 6.93, 9.519], [4.187, 0.811, 5.722], [7.568, 8.087, 5.824], [6.368, 3.982, 7.9], [7.666, 4.291, 5.625], [8.448, 2.846, 17.401], [9.73, 7.758, 7.305], [0.775, 0.878, 12.924], [4.166, 2.169, 7.916], [8.418, 0.843, 11.954], [9.373, 4.705, 7.559], [10.047, 0.548, 11.91], [0.877, 10.204, 14.051], [3.329, 0.094, 11.314], [4.89, 8.663, 6.177], [1.32, 7.375, 13.462], [6.207, 6.903, 15.952], [5.862, 5.965, 9.85], [9.843, 5.965, 12.365], [7.532, 0.072, 10.78], [3.679, 10.112, 8.016], [10.27, 10.38, 7.032], [7.555, 0.238, 9.134], [9.988, 9.17, 8.046], [6.169, 7.696, 6.633], [6.127, 0.39, 8.198], [6.464, 7.458, 9.787], [5.152, 8.633, 12.135], [9.416, 6.224, 5.275], [9.2, 7.764, 5.77], [9.382, 3.767, 9.829], [2.5, 5.084, 11.43], [2.665, 9.325, 10.61], [0.476, 7.979, 11.016], [1.651, 8.28, 9.93], [8.571, 9.499, 8.723], [10.389, 3.931, 8.572], [7.878, 7.378, 10.555], [8.147, 1.748, 8.989], [6.509, 3.549, 10.263], [4.185, 7.392, 12.437], [7.869, 0.581, 13.416], [9.216, 4.729, 5.929], [3.746, 9.859, 6.396], [6.428, 7.874, 8.256], [5.076, 3.48, 5.767], [2.205, 9.547, 5.855], [0.645, 10.102, 5.699], [0.906, 2.618, 6.03], [0.977, 9.071, 8.666], [0.717, 1.18, 5.227], [3.931, 4.547, 9.263], [3.995, 2.358, 6.296], [5.842, 6.102, 6.334], [2.51, 2.918, 5.904], [4.596, 0.791, 8.678], [0.726, 2.302, 13.692], [0.59, 2.769, 7.65], [10.373, 3.712, 5.353], [4.373, 10.036, 12.442], [10.183, 8.895, 5.004], [7.155, 1.829, 17.44], [4.216, 0.94, 10.241], [5.507, 8.532, 10.551], [9.737, 4.568, 24.174], [4.669, 2.914, 18.874], [8.174, 4.534, 20.488], [3.232, 0.562, 19.761], [0.988, 0.433, 24.467], [6.237, 8.341, 25.564], [2.733, 3.094, 25.566], [6.237, 9.815, 24.174], [4.262, 2.912, 21.689], [9.888, 1.07, 21.23], [6.236, 1.842, 23.981], [3.162, 1.189, 15.494], [6.13, 0.64, 20.245], [4.485, 1.798, 25.939], [0.987, 1.803, 25.939], [4.52, 0.47, 22.386], [6.046, 1.795, 21.921], [9.736, 3.096, 25.566], [2.738, 9.818, 24.18], [9.582, 7.434, 21.874], [6.234, 3.093, 25.566], [5.486, 8.225, 16.56], [0.987, 7.051, 25.94], [9.74, 8.345, 25.568], [2.018, 9.386, 19.264], [2.737, 1.845, 23.98], [6.562, 3.48, 21.023], [4.486, 0.431, 24.466], [4.484, 5.679, 24.459], [7.603, 9.715, 20.585], [6.24, 7.091, 23.977], [4.574, 5.738, 22.379], [7.982, 1.798, 25.937], [9.934, 0.028, 17.937], [9.65, 9.323, 21.217], [2.871, 1.4, 21.645], [7.988, 7.048, 25.933], [0.986, 5.684, 24.463], [6.198, 6.887, 21.845], [0.983, 4.245, 25.992], [9.49, 3.056, 21.041], [4.703, 7.8, 20.831], [4.368, 5.507, 18.395], [4.485, 4.239, 25.987], [4.666, 4.416, 20.316], [0.925, 6.342, 22.27], [9.743, 1.847, 23.982], [2.737, 8.343, 25.566], [2.011, 8.611, 21.056], [6.305, 5.769, 20.139], [2.002, 2.843, 20.454], [7.916, 0.736, 22.177], [7.985, 4.24, 25.988], [8.033, 5.777, 22.311], [9.739, 9.818, 24.179], [0.218, 8.599, 18.642], [8.355, 3.718, 16.036], [6.236, 4.565, 24.174], [2.905, 7.068, 21.822], [3.326, 3.801, 16.413], [4.488, 7.046, 25.932], [2.735, 7.094, 23.979], [9.747, 7.097, 23.98], [1.442, 10.437, 17.248], [7.985, 5.68, 24.461], [1.058, 0.74, 22.31], [2.734, 4.567, 24.177], [7.986, 0.429, 24.466], [4.489, 9.488, 25.991], [7.985, 9.49, 25.992], [0.989, 9.493, 25.996], [5.238, 7.455, 18.612], [2.029, 2.165, 18.371], [2.935, 6.03, 13.228], [8.717, 0.472, 19.502], [9.368, 6.302, 20.2], [9.076, 7.33, 17.826], [8.331, 3.915, 18.627], [7.594, 8.294, 22.017], [5.406, 4.281, 16.919], [1.187, 4.352, 18.319], [6.668, 6.246, 17.414], [5.414, 0.97, 18.325], [9.658, 4.906, 14.886], [7.739, 6.533, 12.465], [7.564, 7.019, 15.064], [8.256, 2.42, 11.637], [7.869, 9.325, 14.586], [2.062, 5.58, 16.878], [6.482, 8.457, 13.024], [2.666, 2.917, 14.409], [2.374, 9.784, 15.453], [9.833, 1.971, 17.374], [10.326, 6.266, 16.415], [6.874, 8.546, 19.173], [3.462, 8.392, 18.379], [0.675, 0.704, 19.572], [8.934, 9.277, 16.764], [9.185, 8.233, 13.101], [0.886, 4.664, 20.469], [2.882, 5.521, 20.525], [1.221, 4.407, 15.229]]}, "structure_after_r2SCAN": {"cell_angstrom": [10.5, 10.5, 31.0], "elements": "Si Si Si O O Si O Si O O O O O Si O Si O Si O O O Si O O Si O O O O O Si Si Si O Si Si O Si O O O O Si O Si O O O O O Si Si O O O Si Si O O O Si O O Si O O O O O O O O O O Hf O Hf Hf Hf O O Hf O O O O O O Hf Hf O Hf Hf O O Hf Hf O O Hf Hf Hf O O O Hf O Hf O Hf Hf O O O O O Hf O O Hf O O O O O O O O O O Hf O O O O O Hf O O Hf O O O Hf Bi Bi O O Bi O O Bi O O Bi Bi Bi O O Bi Bi O Bi Bi O O O O O O O Bi O O", "tags": "011111111000010101011101111100100011001111100111110000000001000010010111211122221121122112212122121221212111221211121122111121211211222121222221111111111111111111111111111111", "positions_angstrom": [[6.223, 4.49, 6.373], [5.624, 4.424, 9.287], [8.064, 2.826, 10.16], [2.177, 0.665, 11.969], [5.546, 4.956, 14.961], [2.594, 5.265, 9.738], [1.214, 4.684, 9.122], [0.168, 7.104, 12.407], [2.535, 6.857, 9.329], [4.187, 0.811, 5.722], [7.568, 8.087, 5.824], [6.368, 3.982, 7.9], [7.666, 4.291, 5.625], [8.886, 1.759, 17.02], [9.73, 7.758, 7.305], [0.739, 0.495, 12.799], [4.166, 2.169, 7.916], [8.386, 0.636, 11.933], [9.373, 4.705, 7.559], [10.005, 0.319, 11.763], [0.844, 9.726, 13.805], [3.415, -0.086, 11.243], [4.89, 8.663, 6.177], [1.389, 6.946, 13.476], [6.547, 6.066, 15.637], [5.941, 5.882, 9.87], [9.98, 5.643, 12.175], [7.426, -0.007, 10.747], [3.679, 10.112, 8.016], [10.27, 10.38, 7.032], [7.533, 0.203, 9.12], [9.988, 9.17, 8.046], [6.169, 7.696, 6.633], [6.127, 0.39, 8.198], [6.541, 7.38, 9.768], [5.21, 8.474, 12.184], [9.416, 6.224, 5.275], [9.2, 7.764, 5.77], [9.39, 3.706, 9.84], [2.555, 5.046, 11.339], [2.831, 9.155, 10.477], [0.68, 7.773, 11.015], [1.726, 8.18, 9.84], [8.571, 9.499, 8.723], [10.389, 3.931, 8.572], [7.988, 7.301, 10.454], [8.18, 1.686, 9.003], [6.538, 3.457, 10.27], [4.068, 7.432, 12.608], [7.935, 0.227, 13.39], [9.216, 4.729, 5.929], [3.746, 9.859, 6.396], [6.428, 7.874, 8.256], [5.076, 3.48, 5.767], [2.205, 9.547, 5.855], [0.645, 10.102, 5.699], [0.906, 2.618, 6.03], [0.977, 9.071, 8.666], [0.717, 1.18, 5.227], [3.978, 4.499, 9.224], [3.995, 2.358, 6.296], [5.842, 6.102, 6.334], [2.51, 2.918, 5.904], [4.596, 0.791, 8.678], [0.78, 1.879, 13.656], [0.59, 2.769, 7.65], [10.373, 3.712, 5.353], [4.478, 9.94, 12.392], [10.183, 8.895, 5.004], [7.529, 0.818, 17.085], [4.236, 0.904, 10.245], [5.543, 8.346, 10.605], [10.2, 3.252, 23.859], [5.018, 1.704, 18.499], [8.623, 3.304, 20.164], [3.656, -0.69, 19.466], [1.451, -0.883, 24.152], [6.7, 7.026, 25.249], [3.196, 1.779, 25.251], [6.7, 8.499, 23.86], [4.731, 1.666, 21.356], [10.354, -0.167, 20.941], [6.7, 0.527, 23.666], [3.147, 0.543, 15.215], [6.578, -0.574, 19.934], [4.948, 0.482, 25.624], [1.45, 0.487, 25.624], [4.989, -0.784, 22.07], [6.495, 0.565, 21.611], [10.2, 1.781, 25.251], [3.201, 8.502, 23.865], [10.064, 6.194, 21.571], [6.697, 1.778, 25.251], [5.792, 7.266, 16.424], [1.45, 5.735, 25.625], [10.203, 7.03, 25.253], [2.401, 8.139, 19.003], [3.2, 0.53, 23.666], [7.01, 2.2, 20.596], [4.95, -0.885, 24.151], [4.948, 4.364, 24.144], [8.062, 8.49, 20.328], [6.703, 5.776, 23.662], [5.052, 4.454, 22.054], [8.446, 0.483, 25.622], [10.362, -1.114, 17.629], [10.109, 8.091, 20.905], [3.33, 0.156, 21.354], [8.451, 5.732, 25.618], [1.449, 4.369, 24.148], [6.671, 5.634, 21.538], [1.446, 2.929, 25.678], [9.907, 1.814, 20.736], [5.129, 6.542, 20.562], [4.88, 4.343, 18.097], [4.948, 2.924, 25.672], [5.146, 3.178, 19.975], [1.384, 5.007, 21.965], [10.206, 0.532, 23.667], [3.201, 7.028, 25.251], [2.389, 7.288, 20.765], [6.785, 4.537, 19.828], [2.406, 1.585, 20.196], [8.361, -0.518, 21.888], [8.448, 2.925, 25.673], [8.476, 4.48, 22.0], [10.202, 8.502, 23.864], [0.644, 7.406, 18.297], [8.835, 2.626, 15.652], [6.699, 3.249, 23.859], [3.353, 5.766, 21.508], [3.72, 3.024, 15.996], [4.951, 5.73, 25.618], [3.199, 5.779, 23.664], [10.21, 5.781, 23.665], [1.863, 9.294, 16.92], [8.449, 4.364, 24.146], [1.524, -0.547, 22.001], [3.197, 3.252, 23.862], [8.45, -0.886, 24.151], [4.952, 8.172, 25.676], [8.448, 8.174, 25.677], [1.452, 8.178, 25.681], [5.624, 6.296, 18.358], [2.547, 0.935, 18.07], [3.113, 5.725, 13.195], [9.145, -0.762, 19.21], [9.816, 5.099, 19.91], [9.417, 6.204, 17.569], [8.838, 2.806, 18.269], [8.083, 7.026, 21.739], [5.818, 3.321, 16.446], [1.652, 3.115, 17.97], [7.084, 5.235, 16.984], [5.899, -0.182, 18.007], [10.077, 3.842, 14.455], [7.899, 6.199, 12.274], [7.797, 6.46, 14.692], [8.276, 2.253, 11.667], [8.066, 8.85, 14.492], [2.351, 4.638, 16.719], [6.534, 8.18, 13.044], [3.016, 2.276, 14.067], [2.533, 9.09, 14.911], [10.196, 0.788, 17.007], [10.605, 5.064, 16.212], [7.278, 7.312, 18.971], [3.776, 7.053, 18.165], [1.11, -0.498, 19.267], [9.289, 8.17, 16.506], [9.3, 7.891, 12.949], [1.32, 3.403, 20.115], [3.332, 4.242, 20.187], [1.748, 3.937, 14.72]]}, "run_times": ["melt and quench of 2 cells with the learned potential PET-MAD, 64 runs (174 atoms): 2,103 to 5,799 s each on 4 vCPUs (AMD EPYC, Intel Xeon).", "r²SCAN relaxation, 127 runs (174 atoms): 125 to 728 s each on 16 vCPUs (AMD EPYC, Intel Xeon).", "HSE06 single point, 4 runs (174 atoms): 515 to 901 s each on 16 vCPUs (AMD EPYC)."]}